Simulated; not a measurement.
{"formula": "Ba3SrIr", "space_group": "Cc", "property": "relaxed structure and formation energy", "method": {"name": "r²SCAN+rVV10", "program": "our DFT code", "known_error": "On crystals of molecules or chains in our tests, it missed measured formation enthalpies by 0.07 eV per atom and volumes by 3% on average. Its competing phases and elements may have used any of our builds. Put on one zero, their energies agreed within 0.13 meV per atom in nine of ten, but about one magnetic run in fifty ended in another state."}, "notes": ["A learned potential took the relaxation's first steps, and DFT finished it. No distortion of lower symmetry was looked for, except any that an order of spins or orbitals brings, so the crystal may be unstable against one.", "The values with spin–orbit coupling rest on a further run, with no atom moved and the spins started along c. All the others leave it out. In our tests on six compounds, our DFT code and VASP differed by 0.01 eV per atom on average in the coupling's effect on the formation energy.", "The hull is built from a list of measured and predicted phases of these elements, in the same method. Most of those were relaxed by a learned potential and then loosely by DFT, which in a few left the potential's cell as it was.", "In our tests the cohesive energies of 22 transition metals missed by 0.4 eV per atom on average, and a compound carries its elements' errors in proportion.", "The states at the Fermi level are averaged over about 0.1 eV.", "A label such as Ba1 counts that element's sites, in the structure's order.", "The formation energy is relative to bcc Ba, fcc Sr (ferromagnetic in r²SCAN+rVV10, unlike the real metal; the moments lower that metal by about 8 meV per Sr atom) and fcc Ir.", "Our list of phases has no other structure of this formula, so none was compared."], "caution": "Some of these results are doubtful; see the notes after them.", "structure": {"cell": {"a": 8.76, "b": 17.565, "c": 7.759, "beta": 124.01}, "sites": [["Ba", "4a", 0, 0.0662, 0], ["Ba", "4a", 0.004, 0.1952, 0.5302], ["Ba", "4a", 0.4839, 0.1904, 0.4692], ["Sr", "4a", 0.4808, 0.0657, 1.0001], ["Ir", "4a", 0.2349, 0.1801, 0.9989]], "relaxed_in": "r²SCAN+rVV10", "before_relaxation": {"source": "a calculated one from the Alexandria database", "space_group": "Cc", "cell": {"a": 8.852, "b": 17.724, "c": 7.852, "beta": 123.94}, "sites": [["Ba", "4a", 0, 0.0648, 0], ["Ba", "4a", 0.0073, 0.1946, 0.5285], ["Ba", "4a", 0.4902, 0.1901, 0.4724], ["Sr", "4a", 0.4822, 0.0658, 0.9996], ["Ir", "4a", 0.2427, 0.1793, 1]]}}, "values": {"formation_energy_eV_per_atom": -0.163, "energy_above_hull_meV_per_atom": 14, "cohesive_energy_eV_per_atom": 3.41, "band_gap_eV": 0.0, "states_at_fermi_level_per_eV_per_atom": 0.74, "unenhanced_sommerfeld_coefficient_mJ_per_K2_per_mol_of_atoms": 1.74, "density_g_per_cm3": 4.64, "volume_Å3_per_atom": 49.48, "magnetic_order": "ferromagnetic", "kind_of_order_is_decided_in_this_method": false, "net_moment_μB_per_formula_unit": 0.25, "formation_energy_with_spin_orbit_eV_per_atom": -0.137, "band_gap_with_spin_orbit_eV": 0.0, "states_at_fermi_level_with_spin_orbit_per_eV_per_atom": 0.75, "dimensions_of_bonding": 1, "is_polar": true, "nearest_neighbours_Å": {"Ba–Ir": 2.87, "Sr–Ir": 2.94}, "neighbours": {"Ba1": "1 Ir at 2.87 Å", "Ba2": "2 Ir at 3.03 and 3.13 Å (97° apart)", "Ba3": "2 Ir at 3.03 and 3.08 Å (98° apart)", "Sr": "1 Ir at 2.94 Å", "Ir": "5 Ba at 2.87 to 3.13 Å and 1 Sr at 2.94 Å"}, "lowest_mixture_of_other_formulas": [{"formula": "Ba6Ir", "space_group": "Pnma", "share_of_atoms": 0.7, "formation_energy_eV_per_atom": -0.159, "structure_is_from": "Alexandria"}, {"formula": "SrIr", "space_group": "P6_3/mmc", "share_of_atoms": 0.16, "formation_energy_eV_per_atom": -0.297, "structure_is_by_analogy": true}, {"formula": "Sr6Ir", "space_group": "Pnma", "share_of_atoms": 0.14, "formation_energy_eV_per_atom": -0.128, "structure_is_from": "Alexandria"}], "energy_above_that_mixture_meV_per_atom": 14}, "notes_on_the_results": {"notes": ["The strongest bonds, judged by their lengths, form chains, and the shortest contact between those is Ba–Sr at 4.46 Å.", "The relaxed crystal is itself among the listed phases, one from Alexandria.", "The magnetic order is undecided, since no order with opposed spins was tried. DFT often gives a metal weak moments that the real one lacks, so this one's may not be real.", "The Ba–Sr contact of 4.46 Å isn't counted as a bond, but is at most 5% longer than the mean of the bonds in the metals Ba and Sr, so the crystal's bonding may well be three-dimensional after all."]}, "run_times": {"relaxation_and_ground_state": ["The learned potential PET-MAD, first guess at the structure, which DFT may not use (10 atoms): 12 s on 4 vCPUs (AMD EPYC).", "Our DFT code, r²SCAN+rVV10 single point (10 atoms, 3×3×3 k-mesh, spin-polarised): 1.9 min on 4 vCPUs (AMD EPYC).", "Our DFT code, r²SCAN+rVV10 single point, 3 runs (10 atoms, 75 k-points, light settings): from 9 s to 50 s (spin-polarised) on 16 vCPUs (AMD EPYC), summing to 92 s.", "Our DFT code, r²SCAN+rVV10 relaxation, 3 runs (10 atoms): from 51 s (180 k-points, 4 steps) to 2.5 min (180 k-points, spin-polarised, 2 steps) on 16 vCPUs (AMD EPYC), summing to 5.4 min.", "Our DFT code, r²SCAN+rVV10 single point with band energies (10 atoms, 180 k-points, bands at 156 k-points, spin-polarised): 3.0 min on 16 vCPUs (AMD EPYC).", "Our DFT code, r²SCAN+rVV10 single point with density of states (10 atoms, 40 k-points, 320-point k-mesh for the density of states, spin-polarised): 68 s on 16 vCPUs (AMD EPYC).", "Our DFT code, r²SCAN+rVV10+SOC single point with density of states (10 atoms, 40 k-points, 320-point k-mesh for the density of states): 3.1 min on 16 vCPUs (AMD EPYC).", "Together these used 3.9 vCPU-hours."]}}